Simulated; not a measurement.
{"material": "amorphous Al₀.₅Mg₀.₅O₁.₀₇N₀.₁₂ on 4H-SiC", "family": "amorphous insulators on GaN and silicon carbide", "design": {"channel": "4H-SiC", "host": "Al", "guest": "Mg", "share": 0.5, "nitrogen": 0.1}, "what": "one cell of amorphous Al₀.₅Mg₀.₅O₁.₀₇N₀.₁₂", "formula": "Al29Mg29N7O62", "method": "Quenched from the melt with the learned potential PET-MAD, which also gave the vibrations, and relaxed with its cell in r²SCAN (our DFT code). The gap with vibrations is from one snapshot, so its difference from the gap at rest is noisy. A gap is at Γ. It passes over one filled level for every 20 anions, and up to as many empty ones that are spread over fewer than ten atoms. The optical permittivity is from r²SCAN in VASP.", "check_against_measurements": {"summary": "Barriers for holes were compared with 18 photoemission values from three groups, mostly of simple oxides on GaN. A change of insulator within one group's values was 0.63 eV off, against 1.03 eV for predicting no change, but among the metal oxides alone it was hardly better than predicting no change. Barriers for electrons failed the same check (1.6 eV off, no better than no change), and oxynitrides, the interface's own dipole and the other properties are unchecked.", "properties": {"barrier for holes": {"bar": "missed, with an error in a change of 0.63 eV, where 0.5 was allowed and predicting no change gives 1.03", "least_change_taken_as_resolved": "0.65 eV"}}, "failed": {"barrier for electrons": "an error in a change of 1.63 eV, against a bar of 0.50 and 1.60 for predicting no change"}}, "known_limit": "Against 12 measured cases on GaN and SiC, ten of this method's conduction edges were within about 0.8 eV, as often high as low. MgO's was about 3 eV too low, and that of an oxide of Al and Ti 1.5 eV too high. So a change in the barrier for electrons between insulators was no better than predicting none.", "caveats": ["By our own rule, a cell is partly crystallised if its cations' strongest Bragg peak is over half a perfect crystal's. Glassy ones have 0.15 to 0.4 of it, and some lie between.", "The hybrid's gaps of these glasses can miss those of real films by about 2 eV either way. Silica's is 9.9 eV against a measured 8.9 (Afanas'ev and Stesmans, 2000), and MgO's barriers on GaN are 2.3 eV for holes and 0.1 for electrons, against a measured 1.2 and 2.8 (Supardan and colleagues, 2019)."], "quench_ps": 13.8, "partly_crystallised": false, "density_g_cm3": 2.849, "optical_permittivity_zz": 2.849, "gap_ev": {"r2scan": 3.395, "hse06": 4.252, "dielectric_dependent_pbe0": 5.846, "dielectric_dependent_pbe0_with_vibrations": 5.749}, "cations": {"Al": {"anions_around": 4.138, "median_bond_angstrom": 1.794}, "Mg": {"anions_around": 4.448, "median_bond_angstrom": 2.043}}, "largest_force_left_ev_angstrom": 0.047, "structure_from_learned_potential": {"lattice_angstrom": [[11.524, 0.0, 0.0], [0.0, 11.524, 0.0], [0.0, 0.0, 11.524]], "sites_fractional": [["O", 0.1168, 0.2461, 0.6301], ["Mg", 0.5406, 0.1978, 0.6252], ["O", 0.2926, 0.0891, 0.4114], ["Al", 0.7929, 0.8188, 0.8904], ["O", 0.2399, 0.3991, 0.9755], ["O", 0.0971, 0.7837, 0.7483], ["O", 0.4647, 0.428, 0.8027], ["O", 0.3738, 0.0477, 0.9679], ["Al", 0.1066, 0.4602, 0.9347], ["Al", 0.7775, 0.2601, 0.6173], ["O", 0.0709, 0.7689, 0.0962], ["O", 0.653, 0.8527, 0.594], ["O", 0.2919, 0.537, 0.3944], ["O", 0.7335, 0.3286, 0.9172], ["Mg", 0.0473, 0.8386, 0.4601], ["O", 0.7444, 0.6237, 0.5773], ["Al", 0.8813, 0.2961, 0.8771], ["N", 0.0393, 0.5723, 0.2641], ["Al", 0.5528, 0.708, 0.8667], ["Al", 0.5933, 0.6871, 0.5795], ["Al", 0.3665, 0.8272, 0.7239], ["Mg", 0.1758, 0.6107, 0.7345], ["Mg", 0.3281, 0.6806, 0.4907], ["Mg", 0.1284, 0.7724, 0.9169], ["Al", 0.4106, 0.1874, 0.4346], ["Al", 0.0112, 0.9131, 0.0688], ["O", 0.1559, 0.9563, 0.5345], ["Al", 0.8893, 0.6275, 0.2926], ["Mg", 0.4311, 0.4338, 0.4535], ["Al", 0.4136, 0.9247, 0.2123], ["O", 0.4962, 0.8378, 0.805], ["O", 0.8011, 0.4758, 0.7561], ["O", 0.0149, 0.0565, 0.7403], ["N", 0.5875, 0.6216, 0.738], ["Al", 0.7481, 0.6129, 0.7326], ["O", 0.9344, 0.1807, 0.9622], ["O", 0.8629, 0.6434, 0.1381], ["O", 0.1253, 0.6034, 0.8984], ["O", 0.2043, 0.786, 0.4006], ["Al", 0.9715, 0.7232, 0.6885], ["Mg", 0.5247, 0.3587, 0.2227], ["O", 0.2779, 0.4729, 0.6757], ["N", 0.775, 0.5264, 0.3448], ["O", 0.7153, 0.8936, 0.1478], ["Al", 0.6913, 0.1305, 0.4305], ["Al", 0.2921, 0.9125, 0.456], ["Mg", 0.8334, 0.91, 0.2634], ["Mg", 0.599, 0.9544, 0.7466], ["O", 0.4662, 0.5848, 0.5534], ["Mg", 0.752, 0.4675, 0.5099], ["O", 0.8764, 0.3511, 0.5294], ["O", 0.7615, 0.9473, 0.8035], ["O", 0.74, 0.1626, 0.1169], ["Mg", 0.6409, 0.4095, 0.7854], ["O", 0.5268, 0.5021, 0.3313], ["Mg", 0.6531, 0.0417, 0.1874], ["O", 0.3739, 0.8348, 0.5677], ["O", 0.0939, 0.3985, 0.4376], ["Mg", 0.4029, 0.4698, 0.9615], ["Al", 0.4268, 0.5552, 0.7059], ["O", 0.0101, 0.4797, 0.0531], ["Mg", 0.8034, 0.9497, 0.6359], ["Al", 0.0195, 0.4199, 0.193], ["Mg", 0.1608, 0.1247, 0.5134], ["O", 0.4171, 0.2985, 0.3375], ["O", 0.8958, 0.7726, 0.3537], ["Mg", 0.1067, 0.2037, 0.7971], ["O", 0.1697, 0.3917, 0.2188], ["Al", 0.1575, 0.4953, 0.3397], ["O", 0.3875, 0.281, 0.5648], ["O", 0.5018, 0.0949, 0.7491], ["N", 0.9227, 0.3147, 0.2551], ["O", 0.6467, 0.3364, 0.6261], ["O", 0.8478, 0.7188, 0.7815], ["O", 0.6889, 0.4018, 0.1441], ["Mg", 0.3447, 0.3256, 0.7363], ["O", 0.619, 0.7248, 0.4217], ["O", 0.4012, 0.4372, 0.1306], ["O", 0.4215, 0.8938, 0.3605], ["Al", 0.0113, 0.6287, 0.1094], ["Al", 0.259, 0.9527, 0.0171], ["Mg", 0.131, 0.9421, 0.7049], ["O", 0.524, 0.2552, 0.051], ["Al", 0.9755, 0.3002, 0.4113], ["O", 0.8749, 0.2528, 0.7318], ["O", 0.3048, 0.6721, 0.1648], ["N", 0.26, 0.9423, 0.1765], ["O", 0.3325, 0.6783, 0.7297], ["Mg", 0.9524, 0.4301, 0.6874], ["Al", 0.6744, 0.277, 0.0473], ["Al", 0.2756, 0.3523, 0.1181], ["O", 0.9209, 0.826, 0.5812], ["Mg", 0.1958, 0.782, 0.2267], ["O", 0.0132, 0.1574, 0.4417], ["Al", 0.6284, 0.7849, 0.1], ["Al", 0.7728, 0.3735, 0.2755], ["Al", 0.6351, 0.6064, 0.3224], ["O", 0.6944, 0.2693, 0.3587], ["O", 0.1151, 0.9683, 0.9705], ["O", 0.2865, 0.8135, 0.9583], ["Mg", 0.7232, 0.5725, 0.0764], ["Al", 0.3652, 0.0753, 0.8153], ["O", 0.4513, 0.6326, 0.957], ["O", 0.619, 0.6556, 0.1812], ["Al", 0.4249, 0.1441, 0.0768], ["N", 0.774, 0.113, 0.567], ["N", 0.6811, 0.7276, 0.9589], ["Mg", 0.9611, 0.1505, 0.6098], ["Mg", 0.5718, 0.9068, 0.4414], ["O", 0.0233, 0.3692, 0.8429], ["Al", 0.3753, 0.7301, 0.0455], ["Mg", 0.1956, 0.3775, 0.5662], ["O", 0.7051, 0.9992, 0.3511], ["O", 0.0234, 0.5838, 0.6508], ["Mg", 0.9119, 0.0328, 0.8729], ["Mg", 0.9056, 0.1596, 0.1358], ["O", 0.2754, 0.1957, 0.8092], ["O", 0.2905, 0.9552, 0.7573], ["Mg", 0.235, 0.0972, 0.2474], ["Mg", 0.392, 0.5601, 0.2447], ["Mg", 0.7874, 0.7609, 0.4866], ["O", 0.9097, 0.8816, 0.961], ["O", 0.4796, 0.8287, 0.1085], ["O", 0.2935, 0.2033, 0.131], ["O", 0.4867, 0.0577, 0.1866], ["O", 0.9576, 0.9982, 0.1816], ["O", 0.5389, 0.1117, 0.4756]]}, "structure_after_r2scan": {"lattice_angstrom": [[11.526, -0.051, -0.038], [-0.051, 11.061, 0.1], [-0.038, 0.1, 11.786]], "sites_fractional": [["O", 0.1306, 0.3099, 0.6427], ["Mg", 0.5275, 0.2039, 0.6275], ["O", 0.2935, 0.0739, 0.4225], ["Al", 0.7934, 0.8199, 0.8833], ["O", 0.2374, 0.4029, 0.9806], ["O", 0.0945, 0.7833, 0.7562], ["O", 0.4521, 0.4168, 0.7887], ["O", 0.3732, 0.0528, 0.9727], ["Al", 0.0967, 0.4472, 0.9436], ["Al", 0.7937, 0.232, 0.628], ["O", 0.0568, 0.7808, 0.0878], ["O", 0.6318, 0.845, 0.5977], ["O", 0.3035, 0.5561, 0.3782], ["O", 0.7124, 0.3527, 0.9352], ["Mg", 0.0338, 0.8293, 0.4507], ["O", 0.7488, 0.5902, 0.5865], ["Al", 0.8599, 0.3177, 0.8824], ["N", 0.0535, 0.583, 0.2371], ["Al", 0.553, 0.7026, 0.8643], ["Al", 0.6087, 0.6795, 0.5823], ["Al", 0.3704, 0.8334, 0.7227], ["Mg", 0.1869, 0.625, 0.7568], ["Mg", 0.3597, 0.7123, 0.4516], ["Mg", 0.1127, 0.7923, 0.9231], ["Al", 0.4194, 0.1713, 0.4325], ["Al", 0.0009, 0.9307, 0.0594], ["O", 0.1163, 0.9592, 0.5454], ["Al", 0.9028, 0.6295, 0.2658], ["Mg", 0.4199, 0.4398, 0.4457], ["Al", 0.4106, 0.9033, 0.2171], ["O", 0.499, 0.8402, 0.8053], ["O", 0.8184, 0.4566, 0.7784], ["O", 0.0189, 0.0718, 0.7326], ["N", 0.5956, 0.6078, 0.7431], ["Al", 0.7552, 0.5926, 0.7391], ["O", 0.9057, 0.1954, 0.9737], ["O", 0.8659, 0.6323, 0.1189], ["O", 0.095, 0.6082, 0.9303], ["O", 0.192, 0.8035, 0.3942], ["Al", 0.9744, 0.715, 0.6914], ["Mg", 0.5226, 0.3584, 0.2272], ["O", 0.2846, 0.4998, 0.6573], ["N", 0.7929, 0.5333, 0.3458], ["O", 0.7136, 0.8916, 0.1487], ["Al", 0.701, 0.1264, 0.4359], ["Al", 0.2507, 0.9242, 0.4795], ["Mg", 0.8336, 0.9112, 0.2597], ["Mg", 0.5979, 0.9583, 0.7414], ["O", 0.4723, 0.5996, 0.5524], ["Mg", 0.7384, 0.4288, 0.5015], ["O", 0.8881, 0.3413, 0.546], ["O", 0.7596, 0.943, 0.7864], ["O", 0.7335, 0.1721, 0.1439], ["Mg", 0.6297, 0.3963, 0.7851], ["O", 0.5352, 0.5011, 0.3373], ["Mg", 0.6466, 0.0383, 0.1957], ["O", 0.3474, 0.8442, 0.57], ["O", 0.0893, 0.4351, 0.4285], ["Mg", 0.4074, 0.4541, 0.9548], ["Al", 0.4289, 0.5593, 0.7001], ["O", 0.9986, 0.4497, 0.0551], ["Mg", 0.7907, 0.9178, 0.6221], ["Al", 0.0245, 0.4164, 0.1966], ["Mg", 0.2014, 0.2045, 0.5271], ["O", 0.4194, 0.291, 0.3407], ["O", 0.9077, 0.7709, 0.3412], ["Mg", 0.1044, 0.2133, 0.789], ["O", 0.1742, 0.3864, 0.2244], ["Al", 0.1704, 0.5117, 0.3216], ["O", 0.3751, 0.2618, 0.5579], ["O", 0.5034, 0.1024, 0.7562], ["N", 0.9266, 0.3139, 0.268], ["O", 0.6595, 0.3172, 0.6286], ["O", 0.8513, 0.7105, 0.781], ["O", 0.6857, 0.4052, 0.1587], ["Mg", 0.3114, 0.334, 0.7098], ["O", 0.6492, 0.7159, 0.4255], ["O", 0.4054, 0.4411, 0.1312], ["O", 0.4433, 0.834, 0.3485], ["Al", 0.0155, 0.6237, 0.0769], ["Al", 0.2558, 0.9572, 0.0234], ["Mg", 0.1326, 0.9499, 0.7158], ["O", 0.5204, 0.252, 0.062], ["Al", 0.9843, 0.3133, 0.4196], ["O", 0.8391, 0.222, 0.7655], ["O", 0.3005, 0.6722, 0.1577], ["N", 0.261, 0.9402, 0.1786], ["O", 0.345, 0.6819, 0.7549], ["Mg", 0.9624, 0.4113, 0.691], ["Al", 0.6693, 0.2813, 0.0606], ["Al", 0.2773, 0.3565, 0.122], ["O", 0.9164, 0.7955, 0.572], ["Mg", 0.1801, 0.7777, 0.2184], ["O", 0.0592, 0.1798, 0.4437], ["Al", 0.6251, 0.7847, 0.0924], ["Al", 0.7792, 0.3736, 0.2791], ["Al", 0.6477, 0.6049, 0.3187], ["O", 0.706, 0.2828, 0.3845], ["O", 0.1155, 0.984, 0.9722], ["O", 0.2757, 0.8154, 0.9575], ["Mg", 0.7186, 0.5665, 0.0662], ["Al", 0.3672, 0.0834, 0.823], ["O", 0.453, 0.6253, 0.9583], ["O", 0.6153, 0.6512, 0.1794], ["Al", 0.4203, 0.1372, 0.0907], ["N", 0.8031, 0.0907, 0.5532], ["N", 0.681, 0.7281, 0.9562], ["Mg", 0.9854, 0.0846, 0.5654], ["Mg", 0.5858, 0.8875, 0.4311], ["O", 0.0204, 0.3621, 0.8443], ["Al", 0.3693, 0.7273, 0.036], ["Mg", 0.1487, 0.4712, 0.5733], ["O", 0.7067, 0.9975, 0.35], ["O", 0.0399, 0.5741, 0.6597], ["Mg", 0.8886, 0.0643, 0.8493], ["Mg", 0.9, 0.1697, 0.1384], ["O", 0.2711, 0.2008, 0.8045], ["O", 0.293, 0.9621, 0.758], ["Mg", 0.227, 0.0935, 0.2573], ["Mg", 0.4187, 0.5809, 0.2312], ["Mg", 0.8168, 0.6903, 0.4667], ["O", 0.9062, 0.8999, 0.9466], ["O", 0.4763, 0.8274, 0.098], ["O", 0.291, 0.2013, 0.1396], ["O", 0.4811, 0.0489, 0.2031], ["O", 0.9555, 0.0058, 0.1795], ["O", 0.5496, 0.1075, 0.4836]]}, "run_times": ["r²SCAN and HSE06 on the channel's crystal in our DFT code (8 atoms): 8 s on 16 vCPUs (Intel Xeon).", "melt, quench and vibrations of the glass with PET-MAD, 6 runs (127 atoms): 1,495 to 3,050 s each on 4 vCPUs (AMD EPYC, Intel Xeon).", "r²SCAN relaxation of the glass in our DFT code, 6 runs (127 atoms): 108 to 503 s each on 16 vCPUs (Intel Xeon).", "levels of the glass in our DFT code, once with HSE06 and twice with dielectric-dependent PBE0, 6 runs (127 atoms): 316 to 411 s each on 16 vCPUs (Intel Xeon).", "melt and quench of the insulator on the channel with PET-MAD, 10 runs (302 atoms): 860 to 1,791 s each on 16 vCPUs (AMD EPYC, Intel Xeon).", "r²SCAN relaxation of the stack in our DFT code, 10 runs (398 atoms): 168 to 480 s each on 16 vCPUs (Intel Xeon)."]}